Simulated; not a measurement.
{"material": "amorphous SiO₂/largely crystalline HfO₂ with an oxide layer of 75% Ca and 25% Sc", "family": "dipole layers between amorphous silica and largely crystalline hafnia", "design": {"dopant": "Ca", "codopant": "Sc", "share": 25}, "added_cations_1e14_per_cm2": {"Ca": 5.44, "Sc": 1.81}, "method": "Learned potentials made this structure. NEP89 quenched the two films, and PET-MAD relaxed them, and then, with every mass set to 25 u, melted the middle of the stack at 5000 K, held it at 3200 K for 4.5 ps, cooled it to 1400 K in 9 ps and then to 100 K, and relaxed it. r²SCAN at 500 eV (PAW, Γ point, dipole correction) then relaxed it for up to 12 steps, towards 0.12 eV/Å. Atoms tagged 0 stayed where the potentials put them, and those tagged 2 moved as one body. The undoped stacks' and crystalline oxides' values were calculated beforehand in the DFT code, with the same PAW files. A threshold shift is the vacuum step of a blank, which is the same stack with a layer of HfO₂, less this stack's.", "check_against_measurements": "This method missed its check: for six elements, differences between mean shifts were 0.32 V off, where 0.25 was allowed and predicting no change gives 0.44. That supports a large change's direction, and not its size. The other quantities are unchecked. No measured shift was compared for Ca. Measured with Sc alone, in other stacks: −0.05 V for a whole film of its oxide, with fixed charge taken out (Adachi et al., ECS Transactions 11(4), 157, 2007).", "limits": "There is no silicon channel, gate metal or fixed charge, and the layer was put at the interface by hand. The potentials have no explicit long-range electrostatics. PET-MAD's energies favour large dipoles more than r²SCAN's do, so it probably exaggerates differences between layers. The slab's free faces can set its gap. The melt's height is fixed by an assumed volume for each oxide, which the added thickness mostly repeats.", "note": "This is one small glass. Its step scatters from glass to glass by 0.6 to 1.2 V, depending on the layer, so only the mean of many is a prediction. A state's shares are as the DFT code divides it among the atoms, and another division would give other shares.", "zero_of_the_shifts": "The blank only adds HfO₂ to HfO₂, which should shift nothing, yet its vacuum step lies 0.26 ± 0.05 V from that of the stack with no layer, for an unknown cause. So the zero of these shifts is unsure by about that much, and those from the blank were mostly more negative than the measured ones.", "threshold_shift_of_all_cells_V": {"mean": -0.64, "standard_error": 0.078, "cells": 128, "mean_from_the_stack_with_no_layer": -0.376}, "r2SCAN": {"vacuum_step_hafnia_less_silica_eV": 0.724, "slab_gap_eV": 3.484, "highest_filled_state_shares": {"O": 0.97, "Si": 0.0, "Hf": 0.03, "Ca": 0.0, "Sc": 0.0}, "lowest_empty_state_shares": {"O": 0.71, "Si": 0.25, "Hf": 0.0, "Ca": 0.03, "Sc": 0.0}, "threshold_shift_V": -2.63, "largest_force_left_eV_per_angstrom": 0.095, "dopants": {"Ca": {"effective_coordination_number": 4.75, "oxygen_bond_angstrom": 2.331, "share_of_its_oxygens_on_Si": 0.42, "share_of_its_oxygens_on_Hf": 0.73}, "Sc": {"effective_coordination_number": 5.0, "oxygen_bond_angstrom": 2.078, "share_of_its_oxygens_on_Si": 0.4, "share_of_its_oxygens_on_Hf": 0.6}}, "Si_O_Si_bridges": 42, "oxygens_on_one_Si": 12, "O_O_bonds": 0}, "structure_from_the_learned_potentials": {"cell_angstrom": [10.5, 10.5, 29.0], "elements": "O O O O O Si O Si O O O O Si O Si O Si O Si O O O O Si O Si Si Si O Si O O O Si O Si Si O Si Si O O Si O O Si O Si O O O O O O O Si Si O O O O Si O O O O O O Si O O Si O Hf O O O O Hf Hf O O Hf O O Hf O O Hf O Hf O O O O O Hf O Hf O O O O O O O Hf O O O Hf Hf Hf O O Hf O Hf Hf O O O Hf Hf Hf O O O O O O Hf Hf Hf O O Hf O O O O O O Hf Ca O O O O Ca Sc Ca O O Sc Ca O O O Ca Ca", "tags": "00010111010101100110000000010110111000000010110111001100010111111011110112222121121122112121222212112222122121122112121222111122211211121111121211111111111111111", "positions_angstrom": [[1.98, 3.914, 8.118], [7.871, 2.614, 8.236], [5.545, 5.747, 6.74], [4.918, 7.914, 10.441], [4.013, 0.08, 6.16], [1.941, 2.176, 11.43], [3.714, 5.163, 10.61], [0.547, 4.407, 12.898], [9.98, 6.447, 5.358], [7.114, 5.461, 12.578], [4.756, 4.007, 8.508], [5.492, 0.78, 12.847], [0.583, 4.335, 8.848], [7.169, 9.203, 10.313], [3.588, 8.37, 11.275], [0.914, 9.46, 9.098], [7.845, 2.907, 6.621], [0.494, 1.732, 14.857], [2.103, 10.447, 9.666], [8.814, 4.104, 6.1], [8.344, 1.584, 5.786], [6.611, 7.559, 8.417], [1.002, 4.284, 5.704], [5.262, 9.753, 6.776], [1.362, 9.98, 6.584], [8.335, 0.04, 6.308], [10.143, 5.045, 6.199], [9.799, 2.75, 15.409], [5.351, 8.254, 6.152], [6.901, 6.668, 13.702], [1.976, 0.931, 16.928], [2.798, 0.661, 8.412], [9.727, 5.195, 12.397], [8.022, 8.352, 11.495], [3.064, 1.796, 12.539], [9.176, 7.733, 5.997], [5.084, 4.227, 6.938], [10.095, 8.07, 7.293], [2.203, 3.553, 6.53], [0.196, 9.522, 7.649], [6.27, 3.27, 6.37], [4.989, 9.603, 8.363], [4.729, 2.15, 12.481], [9.394, 0.018, 7.563], [8.454, 1.854, 10.729], [4.14, 3.713, 10.001], [2.123, 1.965, 6.225], [2.258, 5.754, 11.014], [0.493, 4.202, 14.492], [5.098, 2.87, 11.025], [6.756, 10.362, 6.647], [8.835, 9.25, 5.379], [2.368, 7.345, 10.927], [3.808, 8.595, 12.804], [10.26, 2.956, 9.02], [2.582, 0.539, 6.812], [6.294, 7.138, 6.87], [3.199, 9.768, 10.554], [7.734, 7.048, 6.189], [5.451, 6.975, 14.273], [8.301, 4.413, 10.252], [8.363, 5.421, 11.511], [8.378, 6.9, 10.858], [1.901, 5.287, 12.55], [1.237, 0.894, 10.689], [10.331, 5.324, 7.801], [2.74, 2.868, 10.211], [1.006, 5.21, 10.137], [8.667, 2.939, 9.628], [8.057, 6.446, 14.828], [3.7, 4.014, 6.122], [5.9, 8.635, 9.392], [5.24, 1.765, 16.281], [1.768, 7.339, 22.114], [5.266, 0.656, 23.642], [0.018, 0.97, 21.815], [5.265, 3.463, 23.58], [1.428, 5.299, 18.281], [8.769, 2.089, 22.109], [5.49, 10.28, 16.768], [4.081, 9.662, 15.43], [1.766, 0.656, 23.637], [5.214, 3.49, 17.426], [1.822, 10.035, 19.775], [5.27, 8.716, 23.588], [5.269, 7.34, 22.118], [6.627, 10.174, 15.124], [10.109, 6.191, 16.648], [3.519, 10.005, 23.213], [1.793, 7.256, 19.996], [0.02, 10.007, 23.211], [7.081, 8.104, 12.827], [3.518, 0.971, 21.822], [8.768, 5.904, 23.639], [5.263, 5.903, 23.642], [7.022, 8.748, 21.637], [2.74, 1.114, 18.742], [0.018, 6.223, 21.82], [0.267, 0.066, 16.105], [5.098, 7.516, 19.89], [1.766, 5.903, 23.635], [3.518, 6.223, 21.819], [1.764, 3.463, 23.574], [7.017, 6.224, 21.826], [3.84, 7.424, 17.594], [3.511, 3.493, 21.624], [0.015, 4.752, 23.204], [9.283, 9.005, 16.154], [0.018, 8.743, 21.634], [8.469, 3.583, 14.882], [0.455, 7.064, 18.444], [3.514, 4.753, 23.206], [5.267, 2.089, 22.113], [8.99, 1.437, 19.989], [6.254, 8.431, 17.224], [7.019, 10.006, 23.218], [4.227, 2.435, 18.826], [1.767, 2.088, 22.106], [8.164, 8.745, 17.686], [1.771, 8.714, 23.583], [8.767, 3.465, 23.578], [0.013, 3.494, 21.621], [1.382, 4.821, 16.377], [5.637, 6.629, 18.099], [10.372, 10.267, 19.979], [10.085, 0.262, 18.062], [7.016, 3.497, 21.627], [7.018, 0.974, 21.828], [8.77, 8.715, 23.591], [10.128, 3.537, 16.837], [3.217, 3.846, 16.3], [7.016, 4.754, 23.21], [8.496, 1.713, 18.08], [3.353, 8.453, 19.34], [9.5, 8.417, 19.262], [8.773, 0.657, 23.639], [8.185, 5.114, 16.456], [1.7, 2.227, 19.982], [7.798, 6.579, 17.926], [1.197, 9.22, 14.993], [7.356, 3.355, 17.663], [3.527, 8.747, 21.632], [6.023, 5.18, 16.399], [8.769, 7.342, 22.119], [6.87, 1.837, 14.559], [1.478, 8.428, 17.584], [2.178, 6.365, 15.365], [4.154, 10.106, 18.454], [4.898, 3.164, 13.724], [10.162, 7.541, 14.708], [5.387, 9.325, 13.812], [9.492, 0.087, 10.384], [9.317, 9.127, 11.933], [4.863, 4.938, 18.783], [2.696, 8.234, 15.946], [2.896, 4.36, 19.706], [0.731, 3.004, 12.088], [8.944, 1.39, 16.033], [7.288, 0.152, 17.991], [4.166, 5.209, 14.592], [3.076, 1.741, 15.106]]}, "structure_after_r2SCAN": {"cell_angstrom": [10.5, 10.5, 29.0], "elements": "O O O O O Si O Si O O O O Si O Si O Si O Si O O O O Si O Si Si Si O Si O O O Si O Si Si O Si Si O O Si O O Si O Si O O O O O O O Si Si O O O O Si O O O O O O Si O O Si O Hf O O O O Hf Hf O O Hf O O Hf O O Hf O Hf O O O O O Hf O Hf O O O O O O O Hf O O O Hf Hf Hf O O Hf O Hf Hf O O O Hf Hf Hf O O O O O O Hf Hf Hf O O Hf O O O O O O Hf Ca O O O O Ca Sc Ca O O Sc Ca O O O Ca Ca", "tags": "00010111010101100110000000010110111000000010110111001100010111111011110112222121121122112121222212112222122121122112121222111122211211121111121211111111111111111", "positions_angstrom": [[1.98, 3.914, 8.118], [7.871, 2.614, 8.236], [5.545, 5.747, 6.74], [4.923, 7.898, 10.432], [4.013, 0.08, 6.16], [1.974, 2.176, 11.409], [3.722, 5.16, 10.596], [0.562, 4.383, 12.858], [9.98, 6.447, 5.358], [7.131, 5.488, 12.465], [4.756, 4.007, 8.508], [5.507, 0.732, 12.763], [0.583, 4.335, 8.848], [7.166, 9.22, 10.287], [3.589, 8.351, 11.266], [0.914, 9.46, 9.098], [7.845, 2.907, 6.621], [0.562, 1.626, 14.708], [2.116, 10.431, 9.667], [8.814, 4.104, 6.1], [8.344, 1.584, 5.786], [6.611, 7.559, 8.417], [1.002, 4.284, 5.704], [5.262, 9.753, 6.776], [1.362, 9.98, 6.584], [8.335, 0.04, 6.308], [10.143, 5.045, 6.199], [9.873, 2.629, 15.302], [5.351, 8.254, 6.152], [6.936, 6.658, 13.63], [2.036, 0.807, 16.81], [2.798, 0.661, 8.412], [9.748, 5.182, 12.355], [8.059, 8.4, 11.462], [3.108, 1.804, 12.5], [9.176, 7.733, 5.997], [5.084, 4.227, 6.938], [10.095, 8.07, 7.293], [2.203, 3.553, 6.53], [0.196, 9.522, 7.649], [6.27, 3.27, 6.37], [4.989, 9.603, 8.363], [4.784, 2.126, 12.432], [9.394, 0.018, 7.563], [8.424, 1.94, 10.747], [4.154, 3.709, 9.997], [2.123, 1.965, 6.225], [2.266, 5.754, 10.995], [0.532, 4.131, 14.435], [5.132, 2.854, 10.977], [6.756, 10.362, 6.647], [8.835, 9.25, 5.379], [2.368, 7.342, 10.878], [3.786, 8.546, 12.796], [10.26, 2.956, 9.02], [2.582, 0.539, 6.812], [6.294, 7.138, 6.87], [3.218, 9.753, 10.539], [7.734, 7.048, 6.189], [5.484, 6.947, 14.2], [8.344, 4.496, 10.16], [8.41, 5.468, 11.45], [8.49, 6.962, 10.836], [1.901, 5.283, 12.519], [1.268, 0.889, 10.682], [10.331, 5.324, 7.801], [2.756, 2.865, 10.183], [1.013, 5.216, 10.117], [8.663, 2.988, 9.618], [8.094, 6.39, 14.734], [3.7, 4.014, 6.122], [5.899, 8.637, 9.396], [5.314, 1.696, 16.176], [1.804, 7.248, 21.987], [5.302, 0.564, 23.515], [0.054, 0.878, 21.688], [5.3, 3.372, 23.453], [1.482, 5.195, 18.197], [8.805, 1.997, 21.982], [5.551, 10.222, 16.717], [4.128, 9.621, 15.369], [1.802, 0.565, 23.51], [5.288, 3.402, 17.344], [1.869, 9.943, 19.643], [5.305, 8.625, 23.461], [5.305, 7.249, 21.991], [6.67, 10.105, 15.037], [10.133, 6.019, 16.576], [3.555, 9.913, 23.086], [1.843, 7.184, 19.866], [0.055, 9.915, 23.084], [7.123, 8.101, 12.776], [3.553, 0.879, 21.695], [8.804, 5.812, 23.512], [5.299, 5.811, 23.514], [7.058, 8.657, 21.51], [2.786, 1.033, 18.631], [0.053, 6.131, 21.693], [0.33, -0.047, 15.967], [5.154, 7.438, 19.776], [1.802, 5.811, 23.508], [3.553, 6.132, 21.692], [1.8, 3.372, 23.447], [7.053, 6.132, 21.699], [3.886, 7.363, 17.492], [3.547, 3.401, 21.497], [0.051, 4.661, 23.077], [9.351, 8.885, 16.043], [0.053, 8.652, 21.506], [8.557, 3.511, 14.81], [0.494, 6.962, 18.349], [3.55, 4.662, 23.079], [5.302, 1.997, 21.986], [9.026, 1.321, 19.855], [6.308, 8.368, 17.112], [7.055, 9.915, 23.091], [4.286, 2.344, 18.722], [1.802, 1.996, 21.979], [8.216, 8.685, 17.565], [1.807, 8.623, 23.456], [8.802, 3.373, 23.451], [0.048, 3.403, 21.494], [1.44, 4.682, 16.318], [5.676, 6.569, 18.004], [10.423, 10.175, 19.86], [10.149, 0.166, 17.929], [7.052, 3.406, 21.5], [7.054, 0.882, 21.701], [8.805, 8.624, 23.464], [10.255, 3.303, 16.775], [3.28, 3.739, 16.222], [7.052, 4.662, 23.084], [8.626, 1.653, 17.944], [3.408, 8.383, 19.255], [9.548, 8.32, 19.133], [8.808, 0.566, 23.512], [8.191, 5.038, 16.359], [1.728, 2.128, 19.847], [7.822, 6.502, 17.815], [1.258, 9.111, 14.863], [7.436, 3.283, 17.535], [3.562, 8.655, 21.505], [6.049, 5.094, 16.27], [8.805, 7.251, 21.992], [6.96, 1.754, 14.484], [1.472, 8.311, 17.426], [2.204, 6.254, 15.297], [4.218, 10.037, 18.376], [4.983, 3.134, 13.663], [10.29, 7.372, 14.683], [5.413, 9.288, 13.772], [9.527, 0.203, 10.397], [9.309, 9.244, 11.892], [4.929, 4.859, 18.676], [2.759, 8.136, 15.84], [2.971, 4.28, 19.597], [0.745, 3.001, 12.021], [8.993, 1.268, 15.87], [7.374, 0.105, 17.838], [4.255, 5.138, 14.587], [3.175, 1.626, 15.039]]}, "run_times": ["melt and quench of 2 cells with the learned potential PET-MAD, 64 runs (161 atoms): 2,062 to 7,058 s each on 4 vCPUs (AMD EPYC, Intel Xeon).", "r²SCAN relaxation, 128 runs (161 atoms): 92 to 856 s each on 16 vCPUs (AMD EPYC, Intel Xeon).", "HSE06 single point, 4 runs (161 atoms): 427 to 442 s each on 16 vCPUs (AMD EPYC)."]}